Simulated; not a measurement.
{"formula": "CuNbO3", "space_group": "P2_1/c", "property": "band gap", "method": {"name": "HSE06, without phonons or spin–orbit coupling, but for the values that name the coupling", "program": "dft", "known_error": "In our tests on nine compounds of Cu with an early transition metal, HSE06 was usually too wide, by 0.3 eV on average, and in two such oxides of Ag it was within 0.25."}, "notes": ["HSE06's band edges were sought on its k-mesh, at points where the ground state's bands lie at or near their edges, and where its own levels pointed to a narrower gap. So a place that symmetry doesn't fix is usually taken from those bands, and is only rough.", "Coordinates of k are in the reciprocal axes of the conventional cell.", "The remaining notes are on the crystal's structure and ground state.", "A real form can lie above another if it is made at high pressure or temperature. DFT can also misrank two forms, as r²SCAN puts rutile above anatase, and hcp Co above bcc.", "r²SCAN binds monovalent Cu in oxides too weakly against divalent Cu and the metal, by about 0.1 eV for each Cu atom in our test against measurement. So it makes Cu₂O unstable against CuO and Cu, though the real one is stable."], "caution": "The crystal's structure or ground state is in some doubt; see the notes after the results.", "structure": {"cell": {"a": 5.65, "b": 5.115, "c": 7.685, "beta": 95.35}, "sites": [["Cu", "4e", 0.2403, 0.2303, 0.0025], ["Nb", "4e", 0.2584, 0.7321, 0.2815], ["O", "4e", 0.0527, 0.0646, 0.8079], ["O", "4e", 0.247, 0.6215, 0.0056], ["O", "4e", 0.437, 0.0549, 0.1917]], "relaxed_in": "r²SCAN", "starting_structure": "a measured one from the Crystallography Open Database"}, "values": {"band_gap_eV": 1.82, "gap_type": "indirect", "valence_top_at": "near k = (0, 0.48, 0)", "conduction_bottom_at": "Γ", "least_direct_gap_eV": 1.99, "least_direct_gap_at": "Γ", "band_gap_with_spin_orbit_eV": 1.81}, "measured": ["Measured on CuNbO3 (C2/m): band gap 1.89 eV (powder, diffuse reflectance).", "Measured on CuNbO3 (phase not stated): band gap 2.0 eV (approximate).", "Measured on CuNbO3 (C2/m): smallest direct gap 2.09 eV (powder, diffuse reflectance)."], "ground_state": {"method": "r²SCAN", "program": "dft", "energy_above_hull_meV_per_atom": 73, "band_gap_eV": 0.82, "magnetic_order": "none"}, "notes_on_the_results": {"notes": ["The gap with spin–orbit coupling is HSE06's, less the 0.01 eV that the coupling takes from the gap in r²SCAN on this structure.", "The remaining notes are on the crystal's structure and ground state.", "The crystal's relaxation began in space group Pc with 20 atoms in the primitive cell, and ended within 0.03 Å of the higher symmetry of space group P2_1/c.", "Another structure of this formula, a measured one (COD 1530352) in space group C2/m, lies 41 meV per atom below the crystal."]}, "run_times": {"this_property": ["HSE06 single point with band energies (20 atoms, 72 k-points, bands at 4 k-points): 3.4 min on 16 vCPUs (AMD EPYC).", "r²SCAN+SOC single point with band energies (20 atoms, 72 k-points, with a search for the band edges): 14 min on 16 vCPUs (AMD EPYC).", "Together these used 4.6 vCPU-hours.", "Of these, the runs added for a study of the band edges with spin–orbit coupling used 3.8 vCPU-hours."]}}